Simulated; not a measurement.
{"formula": "Ti6RhIr", "space_group": "Cmmm", "property": "optical response and colour of a metal", "method": {"name": "r²SCAN", "program": "dft", "known_error": "In our tests on 21 metals, its reflectance near 633 nm missed the measured one by 4 percentage points in the median, but by 19 to 28 in copper, TiN and AuAl₂, and in an earlier test by 38 in VN."}, "notes": ["The spectrum is that of independent particles, without local fields or spin–orbit coupling. The free electrons' damping isn't calculated, but taken as 0.1 eV. The transitions between bands are smeared by 0.1 eV, and their lifetimes, which would smooth peaks and dips, are left out.", "A reflectance is a flat surface's at normal incidence, and the colour is that of its mirror reflection in daylight. They and ε are means over polarisations. The film is free-standing and has that mean ε, and the sunlight is AM1.5G. The sphere is far smaller than the wavelength, and a value for a range is a mean over photon energy. The dip is the lowest clear local minimum from 390 to 750 nm, and its place is only rough.", "These are the figures of the magnetic order that is given, and can change much with that order. The plasma energy and colour can be far off if the moments are false.", "The lowest plasmon is taken as the first energy at which ε₁ rises through zero with an ε₂ under 2, or under 5 if that zero is sharp. The strongest peak of energy loss can lie far higher. Over 8 eV ε₁ often grazes zero, so the plasmon can be many eV wide, and another zero could have counted. Its energy hasn't been tested against measurement.", "The remaining notes are on the crystal's structure and ground state.", "r²SCAN can give a metal moments that are too large, or that the real one lacks, and can choose the wrong order."], "structure": {"cell": {"a": 6.234, "b": 9.043, "c": 4.448}, "sites": [["Ti", "4e", 0.25, 0.25, 0], ["Ti", "4h", 0.2504, 0, 0.5], ["Ti", "4j", 0, 0.2514, 0.5], ["Rh", "2a", 0, 0, 0], ["Ir", "2b", 0.5, 0, 0]], "relaxed_in": "r²SCAN", "starting_structure": "a calculated one from the Alexandria database"}, "values": {"unscreened_plasma_energy_of_free_electrons_eV": 3.48, "least_unscreened_plasma_energy_over_polarisations_eV": 3.11, "polarisation_of_plasmon_and_onset": "along c", "lowest_plasmon_eV": 13.21, "interband_onset_eV": null, "reflectance_percent": {"450 nm": 48, "550 nm": 59, "633 nm": 61, "650 nm": 61}, "permittivity_at_633_nm": {"ε1": -2.8, "ε2": 27}, "dip_in_reflectance": {"wavelength_nm": 400, "reflectance_percent": 47}, "interband_ε2": {"0.5 eV": 57, "0.75 eV": 60, "1 eV": 59, "1.25 eV": 38, "1.5 eV": 34, "2 eV": 26, "3 eV": 15, "5 eV": 11}, "plasmonic_quality_−ε1/ε2_at_633_nm": 0.1, "colour_CIELAB": {"L*": 81, "a*": -1, "b*": 9, "C*": 9}, "sunlight_absorbed_by_an_opaque_piece_percent": 39, "daylight_through_a_10_nm_film_percent": 20, "width_of_hyperbolic_range_eV": 0.0, "absorption_of_a_small_sphere_in_water_um2_per_um3": {"400 to 700 nm": 14, "700 to 1350 nm": 3.7}, "mean_interband_ε2_from_800_to_2500_nm": 50}, "ground_state": {"method": "r²SCAN", "program": "dft", "energy_above_hull_meV_per_atom": 49, "magnetic_order": "antiferromagnetic"}, "notes_on_the_results": {"notes": ["The free electrons' plasma energy is 3.48 eV (3.1 along a, 3.5 along b and 3.8 along c). The plasmon is given for light polarised along c, where the crystal conducts best. That polarisation's ε₁ first rises through zero at 0.66 eV, but with an ε₂ of 46 that is too damped to count as a plasmon. The lowest zero that is sharp, or has little loss, is the plasmon at 13.21 eV.", "Up to 8 eV, the mean ε₂ of the transitions between bands has local peaks of 65 at 0.8 eV and 18 at 3.5 eV. For light polarised along c, the ε₂ of the transitions between bands is already over 1 at 0.3 eV, the lowest energy that is looked at, so no onset is given. A clear window, in which it stays under 1 just above the plasmon, is looked for only where the plasmon lies under 5 eV.", "At 633 nm, by axis, ε is −7.8 + 25i along a, −2.8 + 27i along b and 2.1 + 30i along c. Depending on the polarisation, it reflects 64% along a, 60% along b and 59% along c, a contrast of 5 points.", "The absorption of a small sphere of it in water has no strong, clear peak between 0.5 and 5 eV, but rises to 47 μm² per μm³ by 5 eV. The sphere's plasmon needs ε₁ near −3.5 and a small ε₂.", "From 0.91 eV to 2.02 eV, ε₁ is negative for one polarisation and positive for another, and that is the widest of several such stretches. But to count as hyperbolic it has to be larger in size than ε₂ in both, and no such range is 0.05 eV wide. Within that stretch it comes nearest at 1.44 eV, where ε is −7.5 + 34i along a, 7.5 + 34i along b and 4.5 + 31i along c."]}, "run_times": {"this_property": ["r²SCAN single point with independent-particle optics (8 atoms, 720 k-points, 134 bands, k·p interpolation between the k-points, spin-polarised): 2.4 min on 16 vCPUs (AMD EPYC)."]}}